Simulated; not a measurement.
{"formula": "Rb2AuBr", "space_group": "Cmcm", "property": "effective masses", "method": {"name": "r²SCAN+rVV10 without spin–orbit coupling or phonons, as the bare bands' conductivity masses, averaged over each edge's carriers at 300 K", "program": "The DFT code and BoltzTraP2 26.3.1", "known_error": "In our tests against HSE06 with spin–orbit coupling, r²SCAN's mean masses were 8% off for the electrons of 12 semiconductors and 13% off for the holes of nine, which were mostly too light."}, "notes": ["A carrier's mass is the harmonic mean over directions.", "The distance to the next band is the least at one k-point, among the states within 0.1 eV of the edge.", "Spin–orbit coupling on its heavy atoms can change the masses markedly.", "Values are capped at 50 mₑ. A heavier mass is only rough, and the interpolation's noise can make it far too light.", "Coordinates of k are in the reciprocal axes of the conventional cell."], "caution": "The crystal's structure or ground state is in some doubt; see the notes after the results.", "structure": {"cell": {"a": 4.798, "b": 26.114, "c": 4.812}, "sites": [["Rb", "4c", 0, 0.0625, 0.25], ["Rb", "4c", 0, 0.3204, 0.25], ["Au", "4c", 0, 0.4671, 0.25], ["Br", "4c", 0, 0.1896, 0.25]], "relaxed_in": "r²SCAN+rVV10", "starting_structure": "a calculated one from the Alexandria database"}, "values": {"electron_mass_mₑ": 0.58, "electron_masses_by_direction_mₑ": {"along a": 0.31, "along c": 0.52, "along b": "over 50"}, "electron_density_of_states_mass_mₑ": 1.2, "effective_density_of_conduction_states_at_300_K_per_cm3": 3.2e+19, "conduction_bottom_at": "zone-boundary point k = (0.5, 0.5, 0)", "distance_to_the_next_conduction_band_eV": 1.54, "hole_mass_mₑ": 0.93, "hole_masses_by_direction_mₑ": {"along a": 0.48, "along c": 0.88, "along b": "over 50"}, "hole_density_of_states_mass_mₑ": 1.6, "effective_density_of_valence_states_at_300_K_per_cm3": 5.1e+19, "valence_top_at": "zone-boundary point k = (0.5, 0.5, 0)", "distance_to_the_next_valence_band_eV": 2.01}, "ground_state": {"method": "r²SCAN+rVV10", "program": "dft", "energy_above_hull_meV_per_atom": 18, "magnetic_order": "none"}, "notes_on_the_results": {"notes": ["Electrons, whose edge lies at the zone-boundary point k = (0.5, 0.5, 0): 0.31 mₑ along a, 0.52 along c and 450 along b, with a harmonic mean of 0.58. Their density-of-states mass, with all bands and valleys, is 1.19 mₑ. At the edge's own wavevector, the next band lies 1.58 eV higher. Among the states within 0.1 eV of the edge, that vertical distance falls to about 1.54 eV.", "Holes, whose edge lies at the zone-boundary point k = (0.5, 0.5, 0): 0.48 mₑ along a, 0.88 along c and 330 along b, with a harmonic mean of 0.93. Their density-of-states mass, with all bands and valleys, is 1.60 mₑ. At the edge's own wavevector, the next band lies 2.22 eV lower. Among the states within 0.1 eV of the edge, that vertical distance falls to about 2.01 eV.", "The remaining notes are on the crystal's structure and ground state.", "In our tests on compounds of Rh, Ir, Pd, Pt or Au with oxygen or a halogen, so narrow a gap in r²SCAN+rVV10 was typically 45 to 65% narrower than HSE06's, which may itself be too wide."]}, "run_times": {"this_property": ["r²SCAN+rVV10 single point with band energies, 5 runs (8 atoms, 80 k-points): from 4 s (bands at 136 k-points) to 8 s (bands at 320 k-points) on 16 vCPUs (AMD EPYC), summing to 30 s.", "r²SCAN+rVV10 single point with band energies (8 atoms, 80 k-points, bands at 2 k-points): 8 s on 4 vCPUs (AMD EPYC).", "BoltzTraP2, band interpolation and Boltzmann transport (8 atoms, 2 bands, 297 irreducible k-points): 4 s on 4 vCPUs (AMD EPYC).", "Together these used 8.8 vCPU-minutes."]}}